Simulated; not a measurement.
{"formula": "La3TaO7", "space_group": "Cmcm", "property": "core-level binding energy in X-ray photoemission", "of": {"line": "O 1s"}, "method": {"name": "HSE06 without the valence electrons' spin–orbit coupling, with a core electron taken out of one atom in a supercell of 88 atoms, and the valence electrons relaxed (ΔSCF)", "program": "dft", "known_error": "In our tests without moments, this calculation in HSE06 missed 25 measured lines of B to Ti by 0.45 eV on average, mostly on the low side."}, "notes": ["The hole leaves the supercell charged. The DFT code adds 0.42 eV for its periodic images, with the electrons' permittivity of 4.4 to 4.5 that it gives in r²SCAN.", "Counted from the valence band's top, an energy tells as much of that top as of the atom's charge, and a spectrum that is counted from the Fermi level would lie higher.", "The sites of O are numbered as the structure lists them, and a value without a site is the mean over its atoms.", "The energies are the calculation's own, with no measured line to set their scale. In the supercell, the DFT code's search for a lower state of the electrons was off. Satellites, vibrations and surfaces are left out.", "The remaining notes are on the crystal's structure and ground state.", "In a wide-gap oxide of Ti, V, Nb, Ta, Mo or W, the gap in r²SCAN is typically 0 to 15% below the measured edge of absorption, by our tests."], "structure": {"cell": {"a": 11.198, "b": 7.58, "c": 7.778}, "sites": [["La", "4a", 0, 0, 0], ["La", "8g", 0.227, 0.2982, 0.25], ["Ta", "4b", 0, 0.5, 0], ["O", "4c", 0, 0.4375, 0.25], ["O", "8g", 0.1301, 0.0246, 0.25], ["O", "16h", 0.1242, 0.315, 0.533]], "relaxed_in": "r²SCAN", "starting_structure": "a calculated one from the Materials Project"}, "values": {"binding_energy_from_the_valence_band_top_eV": 526.25, "binding_energy_from_the_valence_band_top_by_site_eV": {"O1": 527.03, "O2": 525.89, "O3": 526.23}, "counted_from": "the valence band's top"}, "ground_state": {"method": "r²SCAN", "program": "dft", "energy_above_hull_meV_per_atom": 0, "magnetic_order": "none"}, "notes_on_the_results": {"notes": ["The same calculation in plain r²SCAN gives a mean of 527.60 eV. Part of that difference is the core's own, and alike in all of the element's crystals."]}, "run_times": {"this_property": ["HSE06 single point (22 atoms, 16 k-points): 18 s on 16 vCPUs (AMD EPYC).", "r²SCAN DFPT permittivity and Born charges with their ground state (22 atoms, 36 k-points, 36-point k-mesh for the density and further k-points of its own for the field's response): 22 s on 16 vCPUs (AMD EPYC).", "pydefect, image-charge correction: 2 s on 4 vCPUs (AMD EPYC).", "HSE06 ΔSCF core-level binding energy from a ground state and a spin-polarised core-hole run, 3 runs (88 atoms, 4 k-points): 24 to 41 min each on 32 vCPUs (AMD EPYC), summing to 98 min.", "r²SCAN single point (22 atoms, 16 k-points): 7 s on 4 vCPUs (AMD EPYC).", "r²SCAN ΔSCF core-level binding energy from a ground state and a spin-polarised core-hole run, 3 runs (88 atoms, 4 k-points): 85 s to 2.1 min each on 16 vCPUs (AMD EPYC), summing to 5.0 min.", "Together these used 54 vCPU-hours."]}}